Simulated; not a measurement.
{"formula": "PtSb2", "space_group": "Pa-3", "property": "the band gap as a Kohn–Sham gap plus an explicit derivative discontinuity", "method": {"name": "the GLLB-SC potential, starting from the crystal as relaxed in r²SCAN", "program": "GPAW 26.7.0", "run_in": "GLLB-SC", "in_general": "Kuisma and colleagues' potential (2010) models exact exchange, and jumps when an electron is added. It runs self-consistently on the ground state's structure, in any antiferromagnetic order, without spin–orbit coupling. Against measured gaps (Tran and Blaha's list, 2017), at measured cells, ours err by 0.35 eV without bias for 29 common s–p semiconductors. They average 0.8 eV too high for 19 wide-gap insulators, and 0.9 too low for four copper(I) compounds. GPAW gives the levels and the discontinuity, and our own scripts find the band edges. Any check in JDFTx uses pseudopotentials from an atomic solver of our own, since it can't read GPAW's files."}, "values": {"band_gap_in_GLLB-SC_in_eV": 0, "excess_of_the_least_direct_gap_over_the_band_gap_in_GLLB-SC_in_eV": null}, "structure": {"cell": {"a": 6.504}, "sites": [["Pt", "4a", 0, 0, 0], ["Sb", "8c", 0.3754, 0.3754, 0.3754]], "relaxed_in": "r²SCAN", "starting_structure": "a measured one from the Crystallography Open Database"}, "notes_on_the_results": {"notes": ["Band gap in GLLB-SC, by GPAW, on the structure that r²SCAN gave: none, as the valence and conduction bands overlap, by at least 0.35 eV. The valence bands' top is at a point near k = (0.24, 0, 0), and the conduction bands' bottom at R. The bands cross or nearly do, for instance at a point near k = (0.14, 0, 0). Here k is in the reciprocal axes of the conventional cell.", "With no gap between the Kohn–Sham levels, there is no derivative discontinuity to add.", "Band gap in r²SCAN itself, by our DFT code in the ground state: none, or under 0.05 eV, as the valence and conduction bands touch or nearly do. The valence bands' top is at a point near k = (0.23, 0, 0), and the conduction bands' bottom at R."]}, "run_times": {"this_calculation": ["GPAW, GLLB-SC ground state and band-edge search (12 atoms, 5×5×5 k-mesh): 13 min on 16 vCPUs (AMD EPYC)."]}}